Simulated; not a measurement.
{"formula": "Ti8AlSn2", "space_group": "C2/m", "property": "altermagnetism and spin splitting", "method": {"name": "r²SCAN", "program": "dft", "known_error": "Its classing of a given order agreed with a second analysis for all 137 antiferromagnets in our tests, so it is as sure as the calculated order and structure."}, "notes": ["In the calculated order, spins are parallel out to 2.89 Å, and opposed in all of the Ti1–Ti3 pairs at 3.02 Å and in all of the Ti2–Ti3 pairs at 3.03 Å. An element's sites are numbered as they come in the structure. The real crystal's pattern can be another.", "The values leave out spin–orbit coupling.", "The remaining notes are on the crystal's structure and ground state.", "r²SCAN can give a metal moments that are too large, or that the real one lacks, and can choose the wrong order."], "structure": {"cell": {"a": 14.525, "b": 4.191, "c": 6.97, "beta": 112.14}, "sites": [["Ti", "4i", 0.0843, 0, 0.442], ["Ti", "4i", 0.1777, 0, 0.9145], ["Ti", "4i", 0.3625, 0, 0.8115], ["Ti", "4i", 0.4581, 0, 0.2392], ["Al", "2a", 0, 0, 0], ["Sn", "4i", 0.2854, 0, 0.3501]], "relaxed_in": "r²SCAN", "starting_structure": "a calculated one from the Alexandria database"}, "values": {"is_altermagnet": false, "largest_spin_moment_within_a_sphere_μB": 0.73}, "ground_state": {"method": "r²SCAN", "program": "dft", "energy_above_hull_meV_per_atom": 64, "magnetic_order": "antiferromagnetic"}, "notes_on_the_results": {"notes": ["It isn't an altermagnet, since a translation takes one spin's atoms to the other's, which makes the two spins' bands the same at every k-point. None of the orders that were searched is one."]}}